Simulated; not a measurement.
{"formula": "CeInSiS4", "space_group": "P-1", "property": "magnetic ordering temperature, exchange couplings and magnons", "method": {"name": "r²SCAN+rVV10 fit to collinear orders' energies, with a classical Monte Carlo", "program": "The DFT code and UppASD 6.0.2", "known_error": "Our tests had too few crystals with such spins to give its error."}, "notes": ["These values belong to the calculated collinear order, which may well not be the real one, and another order would have others.", "The couplings are from the energies of collinear orders, with the relaxed crystal held. 14 runs were made, in cells of up to 56 atoms. The k-meshes have 18 to 36 points.", "The Curie–Weiss temperature is much rougher than an ordering temperature, and can have the wrong sign where couplings compete.", "With the same couplings, quantum spins S would have mean-field and Curie–Weiss temperatures (S + 1)/S times as large as these classical ones.", "The remaining notes are on the crystal's structure and ground state.", "r²SCAN leaves the 4f electron of trivalent Ce at the Fermi level, which can make an insulator a metal. A partly filled 4f shell has several states in r²SCAN, and a calculation can end in one that is up to 0.1 eV per atom above the lowest.", "r²SCAN+rVV10 can choose the wrong magnetic order, or give one to a crystal that really has none."], "caution": "Some of these results are doubtful; see the notes after them.", "values": {"neel_temperature_K": null}, "structure": {"cell": {"a": 6.535, "b": 6.541, "c": 8.531, "alpha": 89.21, "beta": 72.13, "gamma": 87.65}, "sites": [["Ce", "2i", 0.2369, 0.2318, 0.445], ["In", "2i", 0.2651, 0.257, 0.9286], ["Si", "2i", 0.212, 0.7503, 0.6902], ["S", "2i", 0.0071, 0.499, 0.7233], ["S", "2i", 0.0067, 0.9932, 0.263], ["S", "2i", 0.3958, 0.7646, 0.4351], ["S", "2i", 0.4062, 0.7365, 0.8458]], "relaxed_in": "r²SCAN+rVV10", "starting_structure": "a calculated one from the Alexandria database"}, "ground_state": {"method": "r²SCAN+rVV10", "program": "dft", "energy_above_hull_meV_per_atom": 41, "magnetic_order": "antiferromagnetic"}, "notes_on_the_results": {"notes": ["Because of the f moments of Ce, none of the figures below is given as a value.", "They are fitted to E = −Σ J e·e over pairs of unit vectors, so a positive J favours parallel spins. There are 7 couplings, out to 7.9 Å, which take in those of longer bonds. Of the couplings, 1 is too small to tell from none, and taken as none. The fit misses the energies by 0.01 meV per spin, where those energies span 1.1 meV per spin. The spins are Ce 1.0 μB, by the orders' net moments. Spin–orbit coupling is left out, and the functional describes the f moments of Ce badly, so what follows may be far from the truth. One of the orders lies 0.61 meV per spin below the calculated order.", "The chief couplings in meV, each with the first atom's number of such neighbours and how their spins lie: Ce–Ce +0.46 (1 at 4.31 Å, parallel), +0.48 (1 at 4.49 Å, opposed), +0.11 (1 at 4.79 Å, opposed), +0.04 (1 at 5.30 Å, parallel), +0.02 (2 at 6.54 Å, opposed), −0.01 (2 at 6.54 Å, opposed).", "All of one atom's couplings add up to: Ce −0.11 meV. In such a sum each counts as positive where it favours this order. In the model, parallel spins lie 0.61 meV per spin below this order, with the structure held.", "Cooled in UppASD, the model ends in a spiral or canted state, 0.61 meV per spin below this order. In that state the Ce–Ce pairs at 4.49 Å that are opposed in this order have a mean cosine of +1.00, and the Ce–Ce pairs at 4.79 Å that are opposed in this order have a mean cosine of +1.00.", "In a classical Monte Carlo (UppASD) the cooled state orders at 1.3 K, against 4.3 K in mean field. That state isn't the collinear order that was calculated. In one direction its order has next to no stiffness, since its layers or chains are hardly coupled or since couplings cancel, and a lone layer or chain of such spins never quite orders. So the Monte Carlo's figure is only an estimate: the temperature at which the order spreads across the finite sample that was simulated, or across one of its layers. Whether and where the real crystal orders would depend on its anisotropy and on quantum fluctuations, which are left out. The Curie–Weiss temperature is +4.3 K for these classical spins.", "The remaining notes are on the crystal's structure and ground state.", "The crystal's relaxation began in space group P2_1/m with 14 atoms in the primitive cell, and didn't keep that symmetry.", "Beside the open 4f shell of trivalent Ce, the gap in r²SCAN+rVV10 usually opens at the 4f levels, and one of this size was typically a third of HSE06's in our tests."]}, "run_times": {"this_property": ["r²SCAN+rVV10 single point, 14 runs (spin-polarised): from 40 s to 2.5 min (both of those: 28 atoms, 36 k-points) on 16 vCPUs (Intel Xeon), summing to 19 min.", "UppASD, classical Heisenberg Monte Carlo temperature scan with the model's ground state (4 spins and 16 couplings per cell, supercells of some thousands of spins): 52 s on 16 vCPUs (AMD EPYC).", "Together these used 5.4 vCPU-hours."]}}